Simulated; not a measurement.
{"formula": "K2TiI2Br4", "space_group": "C2/m", "property": "Bader charges", "method": {"name": "r²SCAN+rVV10, with Bader's analysis of the density", "program": "our DFT code", "known_error": "In our tests on over 100 crystals, our DFT code's and VASP's mean charges of an element differed by 0.01 e in the median, and by about 0.3 e at most, in perchlorates, where our DFT code's match a calculation with all the electrons."}, "notes": ["A Bader charge is not an oxidation state: in a salt it's usually smaller, and in an alloy it also counts how the atoms share the space.", "Our own script averages the atoms' charges, and gives any maximum of the density on a bond between two like atoms of a non-metal or metalloid to those atoms.", "The values leave out spin–orbit coupling.", "The remaining notes are on the crystal's structure and ground state.", "The gap of a halide in r²SCAN+rVV10 is typically 25 to 35% too narrow, by our tests.", "With spin–orbit coupling a gap in r²SCAN+rVV10 is usually too narrow, so it needn't be nearer the real one than the gap without."], "structure": {"cell": {"a": 13.153, "b": 7.341, "c": 7.46, "beta": 123.86}, "sites": [["K", "4i", 0.25, 0, 0.7884], ["Ti", "2a", 0, 0, 0], ["I", "4i", 0.2496, 0, 0.3166], ["Br", "8j", 0.0311, 0.2403, 0.7967]], "relaxed_in": "r²SCAN+rVV10", "starting_structure": "a calculated one from the Alexandria database"}, "values": {"mean_charges_e": {"K": 0.86, "Ti": 1.89, "I": -0.56, "Br": -0.62}, "mean_basin_volumes_Å3": {"K": 22.8, "Ti": 9.5, "I": 46.7, "Br": 37.6}}, "ground_state": {"method": "r²SCAN+rVV10", "program": "our DFT code", "energy_above_hull_meV_per_atom": 6, "magnetic_order": "none"}, "run_times": {"this_property": ["Our DFT code, r²SCAN+rVV10 single point with Bader charges (9 atoms, 5×5×5 k-mesh): 56 s on 4 vCPUs (Intel Xeon)."]}}